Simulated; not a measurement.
{"material": "amorphous Ti₅₁Al₃₁Nb₁₈ oxide", "nominal_atomic_percent": {"Al": 10.56, "Nb": 6.13, "O": 65.93, "Ti": 17.38}, "how_its_cells_were_made": "The learned potential PET-MAD-S 1.6 cooled 6 melts of about 98 atoms (starting temperature 3000 to 3500 K) at 67 to 78 K/ps, with its pressure corrected to DFT's, to 45% of their starting temperature, and then to 300 K in a few ps. VASP, in r²SCAN+rVV10 without spin, then relaxed each glass's atoms and volume at 0 K. Springs kept the hot anions from pairing. So fast a quench leaves more disorder than a real glass has, and the composition may really crystallise or unmix.", "cell": "Number 4 of 6. One cell's values scatter about the glass's.", "atoms_in_the_cell": {"Al": 12, "Nb": 6, "O": 67, "Ti": 17}, "structure": {"method": "A learned potential's quench, last relaxed in r²SCAN+rVV10 by our DFT code.", "cubic_cell_side_angstrom": 10.625, "positions_angstrom": {"Al": [[9.89, 2.33, 4.32], [6.47, 9.38, 3.56], [9.51, 0.7, 9.03], [1.89, 3.26, 4.87], [5.88, 5.96, 4.11], [7.6, 4.02, 4.72], [3.94, 9.42, 10.32], [3.35, 8.8, 4.47], [10.45, 5.25, 3.55], [6.37, 1.13, 5.77], [4.29, 4.73, 6.57], [3.04, 4.63, 0.49]], "Nb": [[4.56, 6.82, 9.08], [1.88, 0.78, 3.21], [7.91, 1.41, 1.5], [7.42, 3.25, 7.81], [4.85, 2.71, 3.01], [2.04, 1.61, 9.65]], "O": [[3.76, 5.96, 7.69], [1.83, 9.63, 3.95], [2.28, 0.12, 7.87], [1.62, 8.19, 0.82], [3.47, 8.46, 8.9], [9.15, 2.3, 8.25], [9.92, 0.77, 5.14], [9.18, 10.33, 7.52], [8.41, 8.5, 9.35], [9.72, 9.03, 1.17], [3.76, 2.09, 8.88], [7.18, 10.25, 5.04], [4.7, 7.95, 0.44], [4.44, 5.74, 5.13], [3.35, 8.8, 6.21], [1.99, 3.14, 0.2], [2.38, 1.39, 5.16], [6.31, 2.37, 1.57], [7.3, 5.74, 5.21], [1.95, 5.75, 10.12], [6.35, 2.62, 9.51], [6.67, 5.25, 1.27], [0.17, 1.52, 10.18], [5.81, 4.0, 7.15], [4.35, 3.6, 1.21], [0.74, 0.31, 1.84], [1.41, 4.89, 4.28], [3.07, 3.48, 6.34], [0.91, 7.75, 8.4], [10.0, 6.51, 10.52], [7.43, 7.45, 0.62], [3.42, 3.63, 3.79], [2.57, 10.55, 10.55], [8.8, 2.83, 0.68], [6.15, 4.13, 3.71], [7.52, 4.77, 9.37], [0.26, 3.05, 5.74], [8.56, 8.14, 6.48], [2.42, 7.31, 4.18], [4.75, 9.34, 3.69], [6.62, 7.54, 3.27], [9.6, 8.99, 4.09], [10.1, 6.41, 5.09], [0.02, 4.64, 1.74], [8.75, 1.6, 3.07], [0.14, 6.9, 2.82], [7.17, 10.07, 2.0], [9.2, 4.02, 3.98], [7.52, 2.57, 5.69], [1.36, 2.34, 8.0], [0.87, 2.41, 3.43], [3.48, 1.25, 2.46], [5.52, 1.53, 4.23], [4.73, 0.97, 6.76], [9.31, 6.55, 8.14], [6.91, 1.26, 7.57], [6.3, 6.99, 8.74], [5.29, 10.44, 9.81], [4.69, 6.11, 2.71], [0.0, 9.86, 9.36], [4.57, 5.23, 10.2], [2.43, 5.6, 1.86], [0.84, 5.08, 7.37], [0.52, 8.83, 6.23], [8.32, 0.37, 10.41], [10.41, 4.2, 9.46], [8.76, 4.42, 6.93]], "Ti": [[0.81, 6.54, 1.16], [8.14, 9.2, 0.5], [0.45, 8.13, 4.47], [9.03, 9.99, 5.61], [8.16, 6.49, 9.71], [5.41, 1.18, 8.7], [3.01, 1.62, 6.84], [5.86, 6.97, 1.6], [5.98, 3.99, 0.25], [2.15, 8.99, 7.45], [10.52, 3.51, 7.45], [8.76, 6.35, 6.25], [3.01, 5.68, 3.66], [10.54, 3.4, 0.4], [9.75, 8.56, 8.06], [0.7, 9.68, 0.47], [0.58, 5.98, 8.91]]}}, "density": {"method": "The volume that VASP's r²SCAN+rVV10 gave after the learned potential's quench.", "known_error": "It was 4% from the measured density (root mean square) in 45 oxide glasses and dense films.", "g_per_cm3": 3.83}, "thermal_conductivity": {"method": "Calculated by the harmonic theory of Allen and Feldman, in r²SCAN+rVV10 without spin, by our plane-wave PAW DFT code. That relaxed the cell's atoms again at its volume, to 0.003 eV/Å, and found its force constants by perturbation theory, at 500 eV and Γ. They were interpolated to 4×4×4 wavevectors, with the long-ranged forces of the Born charges. A mode's diffusivity sums its couplings to the others by the heat flux, and we gave that sum's delta function a Gaussian's standard deviation of 1.3 meV, which is four spacings of the lower half of the modes. The modes have Bose–Einstein statistics, and the structure is frozen at every temperature. Anharmonicity, the long free paths of sound waves, any electrons' heat and a film's interfaces are left out.", "known_error": "It usually reads low, and it failed its check on films. For about 55 bulk oxide glasses at room temperature, it gave a median 0.8 of the measured value, and 0.65 to 1.1 for eight in ten. About a quarter of those were measured as diffusivities, which we multiplied by our own heat capacities. For 19 oxide and nitride films the median was 0.8 too, but that range was 0.5 to 1.6, and it predicted the changes between one laboratory's films no better than assuming none. In–Zn and In–Ga–Zn oxides read 0.45 to 0.75, and no oxide of Hf or Zr could be checked. Other temperatures are nearly unchecked, and the cold values can be much lower still, as Si₃N₄'s was at 100 K.", "at_300_k_w_per_m_k": 1.12, "along_x_y_and_z_at_300_k_w_per_m_k": [1.09, 1.18, 1.09], "by_temperature_w_per_m_k": {"100 K": 0.472, "150 K": 0.713, "200 K": 0.893, "250 K": 1.02, "300 K": 1.12, "400 K": 1.24, "500 K": 1.31, "600 K": 1.36}}, "dielectric_response": {"method": "Perturbation theory in r²SCAN+rVV10 by our DFT code, on a shifted 2×2×2 mesh, with the ions' part from the harmonic modes at Γ. One soft mode can dominate that part in a cell.", "known_error": "These weren't themselves checked against measurements. In 356 oxide cells both constants were a median 2% above those of a method in VASP, whose static constant erred by about 25% against measured oxides. That one was 1.6 to 1.8 times too high for five of nine films with much La or Zr, and only 0.4 to 0.6 of the four highest measured constants, those of Nb₂O₅, SrTa₂O₆, LaLuO₃ and a bismuth borate.", "electronic_dielectric_constant": 4.42, "static_dielectric_constant": 18.3, "mean_born_charges_e": {"Al": 3.28, "Nb": 5.85, "O": -2.35, "Ti": 4.88}}, "run_times": ["r²SCAN+rVV10 relaxation, perturbation theory with a field and Allen–Feldman sums in our DFT code (102 atoms): 537 s on 16 vCPUs (AMD EPYC)."]}